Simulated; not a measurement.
{"series": "Binding of C₆H₄O₂²⁻, to give Mn(II) with n × catecholate, at a net charge of +2 − 2n", "what_changes": "the number of ligands, n", "about": "These values are gathered from the members' own records, and the series may have further members that aren't given here. A pair of members is compared in the methods that have both. The methods disagree on it if two put it in opposite orders, each by more than any stated margin, and it's otherwise too close to tell if one is within that margin. Signs are counted likewise. A percentage is null where the mean size is within the margin. Agreement between methods doesn't show that they're right.", "quantities": [{"quantity": "log₁₀ K of binding, with 12 outer waters", "methods_and_checks": ["Single points in def2-TZVPD and SMD water, with any CCSD(T) in a local approximation (DLPNO) and near its basis limit, on B3LYP-D4's structures and vibrations of the lowest forms that a learned potential proposed, at 25 °C. Any CCSD(T) has ωB97M-V's outer waters. All methods share their arrangements, which scatter by about 6 kJ/mol a solute, so small differences between members may be chance. Against 553 binding constants that were measured, or follow from measured constants, ωB97M-V's values with 12 outer waters were 2.5 powers of ten off on average (50% of their mean size), with a mean error of +1.8. The other methods' average misses were: PBE0-D3(BJ) 3.3, r²SCAN-D4 2.9, CCSD(T) 2.5 (on 131). Between like-charged cases that differ only in the ion or the ligand, the 2741 changes were off by 67% of their measured mean size, and 92% of the 1754 of a power of ten or more had the right sign. Within one oxidation state, the 2708 changes were off by 67% of their measured mean size, and 92% of the 1736 of a power of ten or more had the right sign. The check of ωB97M-V, whose marks were 2 powers of ten, 50% and 85%, was missed."], "members": [{"member": "n = 1", "note": "[Mn(H₂O)₆]²⁺ + C₆H₄O₂²⁻ ⇌ [Mn(C₆H₄O₂)(H₂O)₄] + 2 H₂O.", "ωB97M-V": 11.9, "PBE0-D3(BJ)": 12.5, "r²SCAN-D4": 11.1}, {"member": "n = 2", "note": "[Mn(C₆H₄O₂)(H₂O)₄] + C₆H₄O₂²⁻ ⇌ [Mn(C₆H₄O₂)₂(H₂O)]²⁻ + 3 H₂O.", "ωB97M-V": 7.5, "PBE0-D3(BJ)": 8.6, "r²SCAN-D4": 7.3}], "agreement": {"margin": 0.5, "all methods": {"on_each_member's_sign": {"agree": 2, "disagree": 0}, "on_each_pair's_order": {"agree": 1, "disagree": 0}}, "PBE0-D3(BJ) against ωB97M-V": {"on_each_member's_sign": {"agree": 2, "disagree": 0}, "on_each_pair's_order": {"agree": 1, "disagree": 0}, "mean_difference": 0.85, "mean_absolute_difference_as_percent_of_the_mean_size": 8.8, "mean_absolute_difference_in_changes_between_members_as_percent_of_their_mean_size": 11.4}, "r²SCAN-D4 against ωB97M-V": {"on_each_member's_sign": {"agree": 2, "disagree": 0}, "on_each_pair's_order": {"agree": 1, "disagree": 0}, "mean_difference": -0.5, "mean_absolute_difference_as_percent_of_the_mean_size": 5.2, "mean_absolute_difference_in_changes_between_members_as_percent_of_their_mean_size": 13.6}}}, {"quantity": "log₁₀ K of binding, with no outer waters", "methods_and_checks": ["Single points in def2-TZVPD and SMD water, with any CCSD(T) in a local approximation (DLPNO) and near its basis limit, on B3LYP-D4's structures and vibrations of the lowest forms that a learned potential proposed, at 25 °C. Each species' form was chosen by ωB97M-V, allowing for outer waters, and so needn't be its lowest without them, or in another method. Against 553 binding constants that were measured, or follow from measured constants, ωB97M-V's values with no outer waters were 9.3 powers of ten off on average (185% of their mean size), with a mean error of +9.3. The other methods' average misses were: PBE0-D3(BJ) 10.0, r²SCAN-D4 10.1, LC-ωPBE-D3(BJ) 10.4, CCSD(T) 9.1 (on 188). Between like-charged cases that differ only in the ion or the ligand, the 2741 changes were off by 121% of their measured mean size, and 93% of the 1754 of a power of ten or more had the right sign. Within one oxidation state, the 2708 changes were off by 120% of their measured mean size, and 93% of the 1736 of a power of ten or more had the right sign. The check of ωB97M-V, whose marks were 2 powers of ten, 50% and 85%, was missed."], "members": [{"member": "n = 1", "note": "[Mn(H₂O)₆]²⁺ + C₆H₄O₂²⁻ ⇌ [Mn(C₆H₄O₂)(H₂O)₄] + 2 H₂O.", "ωB97M-V": 22.4, "PBE0-D3(BJ)": 22.3, "r²SCAN-D4": 22.5, "LC-ωPBE-D3(BJ)": 23.1}, {"member": "n = 2", "note": "[Mn(C₆H₄O₂)(H₂O)₄] + C₆H₄O₂²⁻ ⇌ [Mn(C₆H₄O₂)₂(H₂O)]²⁻ + 3 H₂O.", "ωB97M-V": 16.0, "PBE0-D3(BJ)": 16.8, "r²SCAN-D4": 16.3, "LC-ωPBE-D3(BJ)": 17.7}], "agreement": {"margin": 0.5, "all methods": {"on_each_member's_sign": {"agree": 2, "disagree": 0}, "on_each_pair's_order": {"agree": 1, "disagree": 0}}, "PBE0-D3(BJ) against ωB97M-V": {"on_each_member's_sign": {"agree": 2, "disagree": 0}, "on_each_pair's_order": {"agree": 1, "disagree": 0}, "mean_difference": 0.35, "mean_absolute_difference_as_percent_of_the_mean_size": 2.3, "mean_absolute_difference_in_changes_between_members_as_percent_of_their_mean_size": 14.1}, "r²SCAN-D4 against ωB97M-V": {"on_each_member's_sign": {"agree": 2, "disagree": 0}, "on_each_pair's_order": {"agree": 1, "disagree": 0}, "mean_difference": 0.2, "mean_absolute_difference_as_percent_of_the_mean_size": 1.0, "mean_absolute_difference_in_changes_between_members_as_percent_of_their_mean_size": 3.1}, "LC-ωPBE-D3(BJ) against ωB97M-V": {"on_each_member's_sign": {"agree": 2, "disagree": 0}, "on_each_pair's_order": {"agree": 1, "disagree": 0}, "mean_difference": 1.2, "mean_absolute_difference_as_percent_of_the_mean_size": 6.3, "mean_absolute_difference_in_changes_between_members_as_percent_of_their_mean_size": 15.6}}}, {"quantity": "the product's shortest bond from the centre to that ligand, in Å", "methods_and_checks": ["B3LYP-D4 in C-PCM water, with no outer waters. Each species' form was chosen by ωB97M-V, allowing for outer waters, and so needn't be its lowest without them, or in another method."], "members": [{"member": "n = 1", "note": "In [Mn(C₆H₄O₂)(H₂O)₄].", "B3LYP-D4": 2.087}, {"member": "n = 2", "note": "In [Mn(C₆H₄O₂)₂(H₂O)]²⁻.", "B3LYP-D4": 2.076}]}]}